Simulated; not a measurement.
{"formula": "NiGaGe", "space_group": "F-43m", "property": "Bader charges", "method": {"name": "r²SCAN, with Bader's analysis of the density", "program": "our DFT code", "known_error": "In our tests on over 100 crystals, our DFT code's and VASP's mean charges of an element differed by 0.01 e in the median, and by about 0.3 e at most, in perchlorates, where our DFT code's match a calculation with all the electrons."}, "notes": ["A Bader charge is not an oxidation state: in a salt it's usually smaller, and in an alloy it also counts how the atoms share the space.", "Our own script averages the atoms' charges, and gives any maximum of the density on a bond between two like atoms of a non-metal or metalloid to those atoms.", "Electrons between the atoms, as in an electride, count as an atom's unless the density has a maximum there."], "structure": {"cell": {"a": 5.624}, "sites": [["Ni", "4a", 0, 0, 0], ["Ga", "4c", 0.25, 0.25, 0.25], ["Ge", "4d", 0.75, 0.75, 0.75]], "relaxed_in": "r²SCAN", "starting_structure": "a calculated one from the Open Quantum Materials Database"}, "values": {"mean_charges_e": {"Ni": -0.5, "Ga": 0.49, "Ge": 0.01}, "mean_basin_volumes_Å3": {"Ni": 13.4, "Ga": 13.9, "Ge": 17.2}}, "ground_state": {"method": "r²SCAN", "program": "our DFT code", "energy_above_hull_meV_per_atom": 30, "magnetic_order": "none"}, "run_times": {"this_property": ["Our DFT code, r²SCAN single point with Bader charges (3 atoms, 17×17×17 k-mesh): 16 s on 4 vCPUs (Intel Xeon)."]}}